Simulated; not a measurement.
{"formula": "AgCuOS", "space_group": "P2_1/m", "property": "Bader charges", "method": {"name": "r²SCAN, with Bader's analysis of the density", "program": "our DFT code", "known_error": "In our tests on over 100 crystals, our DFT code's and VASP's mean charges of an element differed by 0.01 e in the median, and by about 0.3 e at most, in perchlorates, where our DFT code's match a calculation with all the electrons."}, "notes": ["A Bader charge is not an oxidation state: in a salt it's usually smaller, and in an alloy it also counts how the atoms share the space.", "Our own script averages the atoms' charges, and gives any maximum of the density on a bond between two like atoms of a non-metal or metalloid to those atoms.", "Electrons between the atoms, as in an electride, count as an atom's unless the density has a maximum there.", "The remaining notes are on the crystal's structure and ground state.", "r²SCAN binds monovalent Cu in oxides too weakly against divalent Cu and the metal, by about 0.1 eV for each Cu atom in our test against measurement. So it makes Cu₂O unstable against CuO and Cu, though the real one is stable.", "r²SCAN can give a metal moments that are too large, or that the real one lacks, and can choose the wrong order."], "caution": "The crystal's structure or ground state is in some doubt; see the notes after the results.", "structure": {"cell": {"a": 3.723, "b": 3.606, "c": 9.042, "beta": 90.1}, "sites": [["Ag", "2e", 0.2483, 0.25, 0.3524], ["Cu", "2e", 0.2546, 0.25, 0.932], ["O", "2e", 0.7528, 0.25, 0.9803], ["S", "2e", 0.2519, 0.25, 0.6711]], "relaxed_in": "r²SCAN", "starting_structure": "a calculated one from the Open Quantum Materials Database"}, "values": {"mean_charges_e": {"Ag": 0.55, "Cu": 1.16, "O": -1.04, "S": -0.67}, "mean_basin_volumes_Å3": {"Ag": 18.4, "Cu": 9.7, "O": 11.5, "S": 21.0}}, "ground_state": {"method": "r²SCAN", "program": "our DFT code", "energy_above_hull_meV_per_atom": 280, "magnetic_order": "antiferromagnetic"}, "notes_on_the_results": {"notes": ["The remaining notes are on the crystal's structure and ground state.", "The crystal's structure is within 0.1 Å of space group Pmmn.", "The crystal's relaxation began in space group P4/nmm with 8 atoms in the primitive cell, and didn't keep that symmetry.", "Against the structure on which the magnetic orders were first compared, the lowest one's relaxation strains the crystal by up to 1.6% and shifts atoms by up to 0.18 Å."]}, "run_times": {"this_property": ["Our DFT code, r²SCAN single point with Bader charges (16 atoms, 384 k-points, spin-polarised): 64 s on 16 vCPUs (AMD EPYC)."]}}